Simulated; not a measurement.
{"formula": "CdBeSe2", "space_group": "Pmc2_1", "property": "electronic permittivity and Born charges", "method": {"name": "HSE06 perturbation theory, with the ions held, on the structure from r²SCAN", "program": "dft", "known_error": "In our tests of HSE06 on 19 crystals without moments, the electronic permittivity was typically 2% from the measured one, and at worst 35% too low."}, "notes": ["The indices and the reflectance, at normal incidence, hold well below the gap and above the vibrations, and the polarisability is by Clausius and Mossotti's relation. A single permittivity is a mean over directions, and the single index and the reflectance follow from the mean electronic permittivity. The principal indices are listed lowest first, and the birefringence is their spread.", "Tensors have x along a and y in the plane of a and b, and a Born tensor is that of the atom at its site's listed position, with a row for each direction of the field. An element's sites are numbered in the structure's order.", "The structure's stability wasn't tested in HSE06.", "The remaining notes are on the crystal's structure and ground state.", "The gap in r²SCAN is typically 20 to 30% too narrow, by our tests."], "values": {"electronic_permittivity": 5.91, "refractive_index": 2.43, "principal_refractive_indices": [2.385, 2.448, 2.457], "birefringence": 0.072, "reflectance_below_the_gap": 0.174, "electronic_polarisability_Å3_per_formula_unit": 13.3, "electronic_permittivity_tensor": [[5.69, 0, 0], [0, 6.04, 0], [0, 0, 5.99]], "born_charges_e": [{"site": "Cd", "mean": 2.15, "tensor": [[1.91, 0, 0], [0, 2.29, -0.13], [0, 0.03, 2.26]]}, {"site": "Be", "mean": 1.74, "tensor": [[1.85, 0, 0], [0, 1.56, -0.12], [0, 0.06, 1.81]]}, {"site": "Se1", "mean": -1.93, "tensor": [[-2.1, 0, 0], [0, -1.86, -0.13], [0, -0.04, -1.83]]}, {"site": "Se2", "mean": -1.96, "tensor": [[-1.66, 0, 0], [0, -1.98, -0.17], [0, -0.19, -2.25]]}]}, "structure": {"cell": {"a": 3.898, "b": 7.02, "c": 6.548}, "sites": [["Cd", "2a", 0, 0.1741, 0], ["Be", "2b", 0.5, 0.3448, 0.4937], ["Se", "2a", 0, 0.1921, 0.4025], ["Se", "2b", 0.5, 0.3738, 0.8363]], "relaxed_in": "r²SCAN", "starting_structure": "a calculated one from the Alexandria database"}, "ground_state": {"method": "r²SCAN", "program": "dft", "energy_above_hull_meV_per_atom": 53, "magnetic_order": "none"}, "run_times": {"this_property": ["HSE06 single point (8 atoms, 24 k-points): 17 s on 16 vCPUs (Intel Xeon).", "HSE06 DFPT permittivity and Born charges with their ground state (8 atoms, 24 k-points, 360-point k-mesh for the field's response in a reduced basis, 576-point k-mesh for the sum of the electric susceptibility, 12-point k-mesh for the exact exchange in that response): 14 min on 32 vCPUs (Intel Xeon).", "Together these used 7.5 vCPU-hours."]}}